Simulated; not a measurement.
{"formula": "KCu4Sb2", "space_group": "R-3m", "property": "orbital make-up of the electronic states", "method": {"name": "r²SCAN, with Löwdin's projections of the states", "program": "our DFT code", "known_error": "In our tests on 61 crystals, our DFT code and VASP agreed within 0.05 eV on a centre and 1 point on a share nine times in ten, but another choice of orbitals often changes a share by 10 to 60% of itself, and typically moves a centre by 0.1 eV, or by 0.3 for an early metal's d and 0.7 for a metal's p."}, "notes": ["Our DFT code projects the states on free atoms' orbitals, made orthogonal by Löwdin's method, and our own script averages over energy, so counts and shares are approximate.", "A shell's centre is the mean energy of the middle 80% of its filled states, over all its element's atoms, and its marks are the means around their 10% and 90% points. Its count includes its share of the bonds, so a formally empty shell has one too.", "Energies are from the Fermi level, and states are counted down to −12 eV, or −17 for K 3p, Sb 5s and Sb 5p. A shell may have gaps between its marks, so its centre is a mean and needn't be a level. Weight in a distant band can pull a mark far out, and the centre too.", "Densities of states are of both spins, and are converged to about 5%, except beside narrow peaks and in dips. Those at the Fermi level are averaged over about 0.1 eV, so beside a steep edge they take in its tail.", "The empty d shell of K isn't projected on, though those of Ca, Sr and Ba are. So the other atoms' figures take in part of that weight, and can read up to about a fifth higher than they would beside one of those three.", "The rest of the states lies in shells that aren't named, such as most elements' outer s, or in no orbital, as between the atoms. Most metals' empty p shells aren't projected on, so their neighbours' counts and shares take in part of that weight.", "These states are calculated without spin–orbit coupling, which would split Sb 5p."], "values": {"filled_shells": {"K 3p": {"electrons_per_atom": 6.0, "centre_eV": -15.26, "lower_mark_eV": -15.3, "upper_mark_eV": -15.2}, "Cu 3d": {"electrons_per_atom": 9.8, "centre_eV": -3.15, "lower_mark_eV": -4.3, "upper_mark_eV": -2.1}, "Sb 5s": {"electrons_per_atom": 1.7, "centre_eV": -9.7, "lower_mark_eV": -11.0, "upper_mark_eV": -4.2}, "Sb 5p": {"electrons_per_atom": 4.1, "centre_eV": -3.17, "lower_mark_eV": -5.8, "upper_mark_eV": -0.7}}, "states_at_the_fermi_level_per_eV_per_atom": 0.24, "mean_states_per_eV_per_atom_in_ranges_from_the_fermi_level": {"−1.5 to 0 eV": 0.42, "−0.3 to 0 eV": 0.29, "0 to 0.3 eV": 0.19, "0 to 1.5 eV": 0.21}, "shares_at_the_fermi_level_percent": {"Sb 5p": 60, "Cu 3d": 28, "Sb 5s": 2, "the rest": 11}, "states_at_the_fermi_level_per_eV_per_atom_of_its_element": {"Cu 3d": 0.12, "Sb 5s": 0.017, "Sb 5p": 0.5}}, "structure": {"cell": {"a": 4.264, "c": 27.53}, "sites": [["K", "3a", 0, 0, 0], ["Cu", "6c", 0, 0, 0.1442], ["Cu", "6c", 0, 0, 0.454], ["Sb", "6c", 0, 0, 0.2411]], "relaxed_in": "r²SCAN", "starting_structure": "a calculated one from the Materials Project"}, "ground_state": {"method": "r²SCAN", "program": "our DFT code", "energy_above_hull_meV_per_atom": 6, "magnetic_order": "none"}, "notes_on_the_results": {"notes": ["Within 1.5 eV of the Fermi level the density of states, per eV and atom and averaged over about 0.1 eV, is highest (0.68) at the lower end of that range. Within 1.5 eV of the Fermi level it is lowest (0.17) at +0.30 eV."]}, "run_times": {"this_property": ["Our DFT code, r²SCAN single point with density of states (7 atoms, 10×10×10 k-mesh, 18×18×18 k-mesh for the density of states): 28 s on 16 vCPUs (AMD EPYC)."]}}